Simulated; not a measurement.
{"defect": "a vacancy of O", "passivant": "2 H", "place": "0.4 Å into the amorphous GeO₂ from interface 1, Ge(001) under GeO₂", "stack": "GeO₂ on Ge(001)", "series": ["the passivants of one O vacancy (at O181, a vacancy of O) in a stack of GeO₂ on Ge(001), by the passivant", "2 H at the O vacancy of amorphous GeO₂ in a stack of GeO₂ on Ge(001), by its depth at interface 1, Ge(001) under GeO₂"], "model": "The clean cell has 193 atoms and is 11.4 × 11.4 Å in the plane. It repeats 18 Å of Ge and 11 Å of amorphous GeO₂, with no vacuum. In the plane the Ge has r²SCAN's lattice constant (a = 5.677 Å). The film is one small, fully bonded network of about 3.6 g/cm³, which stands in for the glass. The channel's atoms with one, two and three bonds to O number 4, 4 and 0 at interface 1, and 1, 4 and 3 at interface 2. The cell is one of 48 networks that were annealed by switching bonds under a model of springs, with six H atoms on chosen sorts of site. The learned potential PET-MAD relaxed the lowest, and r²SCAN chose among eight for a low energy, a clean gap, a small field in the channel and a usual density. The cell was aged until 47 anneals and pushes with PET-MAD proposed nothing that r²SCAN put 0.01 eV lower. r²SCAN then relaxed its atoms and its period. A real interface has many local structures, and this is only one.", "method": "Plane-wave PAW DFT in our DFT code, with waves that fade out about a cutoff of 510 eV and end at 561, the one k-point (¼, ¼, ¼) and 0.01 eV of Gaussian smearing. The meta-GGA r²SCAN and the screened hybrid HSE06 each relaxed all the atoms, at a fixed lattice. The learned potential PET-MAD, which knows no charge, relaxed 48 starts of the bare defect and 54 with the passivant, and proposed their forms. Rough neutral single points, and then the relaxed states' orbitals, suggested which charges could be stable with the Fermi level between about -1.6 and 1.6 eV on HSE06's scale below. No charge past ±4 was tried, nor past ±2 in a cell that differs from the clean one only by an O atom or an added H. r²SCAN relaxed the likeliest forms, and any that were built by rule, with the charge +2, +1, 0, −1 or −2 when bare and +4, +2, +1 or 0 with the passivant. In each charge that the bare defect or the passivated one held, it also relaxed any new form among the lowest two that another learned potential found from those forms and 32 or more distortions. For the bare and the passivated defect that search had two rounds, whose starts and forms are counted together, repeats included. The second had more and other distortions, and handed up to twice as many forms to r²SCAN. In the end each charge's Gaussian was moved across the layers from the defect's centre, by its fitted dipole over that charge and by 4 Å at most. The dipole was fitted again there, and that correction is the one used unless it gave a lower energy. The forms were then ranked again. HSE06 relaxed the lowest of them, and further starts. Each charge's lowest state was then solved again with a free spin and a search for lower electronic states. A charge counts only if it stays at the defect, and its periodic images are removed by this study's own solution of Komsa and Pasquarello's model for layered dielectrics. The single points are only of the charges that HSE06 holds. So small a cell can't show a shallow level. A layer's band edges are calculated apart, in the same functional on a k-mesh, and lined up by the potential at its inner atoms. They are the bulk material's, and lack a thin layer's confinement, though a monolayer's are those of the lone sheet. A crystal's have r²SCAN's shift from spin–orbit coupling, which nothing else has, and a glass's lie in the tails of its bands. No energy has vibrations or temperature.", "known_errors": "Against 10 measured activation energies of H₂'s reaction with dangling bonds and of the H's loss, with zero-point terms, HSE06 was 0.35 eV off on average (16% of their size). That missed our marks, but beat predicting no change between like cases. The others' mean misses were: HISS 0.36 eV (17%), r²SCAN 0.39 eV (18%). At the Si and Ge of a channel, its barriers counted from H₂ in the gas were on average 0.33 eV too low (21%), and its energies to free an H atom 0.48 eV too high (18%). Some of the measured barriers count from H₂ dissolved in the oxide, which could move that first error by 0.1 eV (6%) either way. Those are all in Si, SiGe, SiC or SiO₂, and no other material's, passivant's or step's energy was checked. r²SCAN's anharmonic X–H stretches were on average 2.6% from 12 measured ones, some of them on free surfaces. That failed our check, as it did no better between like cases than predicting no change. Against 10 measured levels of dangling bonds at Si and SiC under SiO₂, HSE06 was 0.58 eV off on average (28% of the gap). That failed our check, as it did no better between like cases than predicting no change. On Si its +1/0 levels were on average 0.31 eV too low (28%), and its 0/−1 levels 0.13 eV too high (12%). On SiC those of a C adatom over a second-layer C, which may not be the measured centre, were 2.01 eV too high (62%). Against 46 measured levels of main-group defects in bulk crystals, placed in the middle of such stacks' channels, HSE06 gave a value for 43, and was 0.13 eV off on average (7% of the gap). That missed our marks, but beat predicting no change between like cases. Against 24 measured levels of transition metals placed likewise, HSE06 was 0.18 eV off on average (13% of the gap). That passed our check. Against 9 measured levels in insulators, which are less surely assigned, HSE06 gave a value for 7, and was 0.54 eV off on average (8% of the insulator's calculated gap), mostly too low. That missed our marks, but beat predicting no change between like cases. Against 36 measured valence offsets at insulators, HSE06 was 0.73 eV off on average (36% of their size), mostly too low. That missed our marks, but beat predicting no change between like cases. HSE06's isotropic hyperfine couplings were a median of 22% from 9 measured ones. That missed our marks, but beat predicting no change between like cases. This stack's HSE06 barrier for holes from Ge into amorphous GeO₂, as a mean over its interfaces, is 0.64 eV (16%) under the median of 3 laboratories' measurements, which span 0.9 eV. A 4×4 k-mesh moved r²SCAN's formation energies of seven defects by up to 0.03 eV (about 1%) in a stack on Si that is 12 Å wide, and a Si vacancy's by 0.18 eV (about 5%) in one of 11 Å. The search for forms had one round unless the method says two, and it can miss a lower one, above all in a glass. After one round, a harder search put some charge over 0.1 eV lower in r²SCAN in 18 of 70 random defects, by 0.55 eV on average (19% of those formation energies) and up to 1.3. After two, a third round did so in 8 of 50 others, by 0.47 eV on average (23% of those formation energies) and up to 1.0. A state with fewer than two unpaired electrons had our DFT code's light search for lower electronic states, and its standard one lowered none of 180 such states. In 139 defects, VASP's r²SCAN levels on the same structures differed by 0.02 eV on average (0.8% of the first layer's HSE06 gap). In 73 cases drawn at random, a wider search from another seed found a passivated form over 0.1 eV lower in r²SCAN for 21, by up to 3.44 eV (74% of its binding energy). In 69 cases, VASP's r²SCAN binding energy on the same structures differed by 0.03 eV on average (0.5%).", "notes": ["The lone interstitial: In HSE06's charge +1 it brings the new bond O136–H194. In HSE06's charge −1 it brings the new bond O193–H194.", "At a level outside the gap of Ge, one of the two charges would in time give its carrier to those bands. It stays at the defect here, since this thin cell's gap is wider or its own atoms hold it.", "Bare: The defect may have further levels in its own layer's wider gap, since a charge whose orbital lies in the bands of Ge can't be kept on it here.", "With the passivant: The defect may have further levels in its own layer's wider gap, since a charge whose orbital lies in the bands of Ge can't be kept on it here.", "Bare: In a separate study of the same states, a cell of twice the area moved HSE06's level +2/+1 by -0.12 eV (19% of the gap). So the levels aren't converged to better than that."], "conventions": "Edges, levels and orbitals count from each functional's own valence edge of Ge, where that layer comes nearest to the bare defect, though a lone interstitial inside that layer counts from the edge at its own place. A built-in field makes that edge vary with depth, which moves any energy that changes the charge. A binding energy is what it takes to remove the passivant, and a reaction energy is negative where passivation gives energy off. An energy at an edge or at mid-gap has the Fermi level there in Ge, and each defect in its lowest held charge. Atoms keep their numbers in the clean stack, added ones follow those, and z runs across the layers. Each near atom is at its periodic image nearest the defect, so a bond may cross the cell's edge. An IAO charge is an atom's charge in our DFT code's intrinsic atomic orbitals.", "band_edges_eV": {"HSE06": {"Ge": {"valence": 0.0, "conduction": 0.67}, "amorphous GeO₂": {"valence": -3.54, "conduction": 1.65}}, "HISS": {"Ge": {"valence": 0.0, "conduction": 0.93}, "amorphous GeO₂": {"valence": -4.04, "conduction": 2.24}}, "TASK": {"Ge": {"valence": 0.0, "conduction": 0.73}, "amorphous GeO₂": {"valence": -3.12, "conduction": 2.11}}, "r²SCAN": {"Ge": {"valence": 0.0, "conduction": 0.26}, "amorphous GeO₂": {"valence": -2.87, "conduction": 1.07}}, "G₀W₀ from HSE06, in the bulk crystal, on HSE06's scale, with no like correction to the defect's levels": {"known_error": "G₀W₀'s edges aren't shown to be better than the hybrids'.", "Ge": {"valence": -0.51, "conduction": 0.27}}}, "binding_energy_eV": {"against 2 free H atoms": {"with both in charge +2": {"HSE06": 5.66, "HISS": 5.79, "r²SCAN": 5.72}, "with both in charge +1": {"HSE06": 5.21, "HISS": 5.17, "r²SCAN": 5.34}, "with both in charge 0": {"HSE06": 5.23, "HISS": 5.3, "r²SCAN": 5.36}, "at the valence edge": {"HSE06": 5.23, "HISS": 5.46, "r²SCAN": 5.36}, "at mid-gap": {"HSE06": 5.23, "HISS": 5.3, "r²SCAN": 5.36}, "at the conduction edge": {"HSE06": 5.23, "HISS": 5.3, "r²SCAN": 5.36}}, "against 2 separate atoms of interstitial H, as found at one place 5.0 Å into the amorphous GeO₂": {"at the valence edge, where HSE06 gives that the charge +1": {"HSE06": 0.65, "r²SCAN": 1.1}, "at mid-gap, where HSE06 gives that the charge +1": {"HSE06": 1.31, "r²SCAN": 1.37}, "at the conduction edge, where HSE06 gives that the charge −1": {"HSE06": 0.96, "r²SCAN": 1.29}}}, "reaction_energy_at_mid-gap_eV": {"exchanging atoms with H₂ molecules": {"HSE06": -0.7, "HISS": -0.78, "r²SCAN": -0.69}}, "effect on the gap of Ge": {"bare, it is neutral across the gap; with the passivant, it is neutral across the gap": ["HSE06", "TASK", "r²SCAN"], "bare, it is neutral across the gap; with the passivant, it has a deep level in the gap": ["HISS"]}, "lowest_held_charges_as_the_Fermi_level_rises_through_that_gap": {"bare": {"HSE06": ["0"], "HISS": ["0"], "TASK": ["0"], "r²SCAN": ["0"]}, "passivated": {"HSE06": ["0"], "HISS": ["+2", "0"], "TASK": ["0"], "r²SCAN": ["0"]}}, "charge_transition_levels_eV": {"bare": {"+2/+1, which are never the lowest together in HSE06": {"HISS": -0.01}, "+2/0": {"HISS": -0.17, "TASK": -0.58, "r²SCAN": -0.52}, "+1/0, which are never the lowest together in HSE06": {"HSE06": -0.53, "TASK": -0.77, "r²SCAN": -0.72}, "0/−1, which are never the lowest together in HSE06": {"HSE06": 1.03, "HISS": 1.42, "TASK": 1.15, "r²SCAN": 0.66}, "0/−2": {"HSE06": 0.79, "HISS": 1.05, "TASK": 0.86, "r²SCAN": 0.5}, "−1/−2, which are never the lowest together in HSE06": {"r²SCAN": 0.35}}, "passivated": {"+2/+1, which are never the lowest together in HSE06": {"TASK": 0.2, "r²SCAN": 0.06}, "+2/0": {"HSE06": -0.1, "HISS": 0.08, "TASK": -0.15}, "+1/0, which are never the lowest together in HSE06": {"HISS": -0.46, "TASK": -0.5, "r²SCAN": -0.74}}}, "agreement_of_the_functionals": {"spread_of_the_binding_energy_at_mid-gap": "0.13 eV, or 2% of HSE06's binding energy", "all_give_the_reaction_with_the_elements_one_sign": true}, "bare_at_mid-gap_in_HSE06": [{"charge": "0", "net_spin_moment_mu_B": 0, "atoms": [{"atom": "Ge121", "bonds_angstrom": {"O183": 1.765, "O167": 1.781, "O185": 1.797, "Ge95": 2.679}, "bond_angles_degrees": [97.4, 105.0, 105.2, 106.1, 111.7, 128.5], "iao_charge": 1.25, "iao_charge_in_the_clean_stack": 1.65}, {"atom": "Ge95", "bonds_angstrom": {"O170": 1.795, "Ge84": 2.471, "Ge85": 2.506, "Ge121": 2.679}, "bond_angles_degrees": [100.5, 102.0, 107.3, 107.7, 108.0, 127.9], "iao_charge": 0.46, "iao_charge_in_the_clean_stack": 0.94}], "distances_across_the_defect_angstrom": {"Ge121–Ge95": 2.68}, "new_bonds_angstrom": {"Ge95–Ge121": 2.68}, "largest_move_of_a_host_atom_angstrom": {"within 5 Å": 0.48, "beyond": 0.27}, "included_correction_for_periodic_images_eV": 0.0}], "passivated_in_HSE06": [{"charge": "+2", "net_spin_moment_mu_B": 0, "atoms": [{"atom": "H194", "bonds_angstrom": {"O170": 1.011}}, {"atom": "H195", "bonds_angstrom": {"Ge95": 1.535}, "iao_charge": -0.06}, {"atom": "Ge121", "bonds_angstrom": {"O183": 1.697, "O185": 1.728, "O167": 1.737, "O186": 1.856}, "bond_angles_degrees": [92.8, 103.1, 109.3, 112.6, 116.4, 118.4], "iao_charge": 1.67, "iao_charge_in_the_clean_stack": 1.65}, {"atom": "Ge95", "bonds_angstrom": {"H195": 1.535, "O170": 1.896, "Ge84": 2.412, "Ge85": 2.416}, "bond_angles_degrees": [99.0, 101.9, 102.8, 112.6, 115.8, 120.4], "iao_charge": 0.5, "iao_charge_in_the_clean_stack": 0.94}], "distances_across_the_defect_angstrom": {"Ge121–Ge95": 4.81}, "new_bonds_angstrom": {"Ge95–H195": 1.53, "Ge121–O186": 1.86, "O170–H194": 1.01}, "largest_move_of_a_host_atom_angstrom": {"within 5 Å": 1.3, "beyond": 0.39}}, {"charge": "+1", "net_spin_moment_mu_B": 1, "atoms": [{"atom": "H194", "bonds_angstrom": {"O170": 1.015}}, {"atom": "H195", "bonds_angstrom": {"Ge121": 1.533}, "iao_charge": -0.12}, {"atom": "Ge121", "bonds_angstrom": {"H195": 1.533, "O183": 1.752, "O185": 1.768, "O167": 1.788}, "bond_angles_degrees": [104.7, 105.5, 108.9, 111.6, 112.4, 113.5], "iao_charge": 1.39, "iao_charge_in_the_clean_stack": 1.65}, {"atom": "Ge95", "bonds_angstrom": {"O170": 1.92, "Ge85": 2.429, "Ge84": 2.446}, "bond_angles_degrees": [100.3, 102.1, 118.9], "iao_charge": 0.4, "iao_charge_in_the_clean_stack": 0.94}], "distances_across_the_defect_angstrom": {"Ge121–Ge95": 3.87}, "new_bonds_angstrom": {"Ge121–H195": 1.53, "O170–H194": 1.02}, "largest_move_of_a_host_atom_angstrom": {"beyond": 0.31}, "hirshfeld_spins": {"Ge95": 0.45, "Ge84": 0.08, "Ge85": 0.07}, "hyperfine_couplings_MHz": [{"atom": "Ge95", "isotope": "Ge-73", "isotropic": -171.8, "principal_values": [-224.0, -145.8, -145.5]}, {"atom": "Ge121", "isotope": "Ge-73", "isotropic": -65.9, "principal_values": [-71.3, -63.3, -63.2]}, {"atom": "H195", "isotope": "H-1", "isotropic": -8.6, "principal_values": [-18.6, -18.0, 10.8]}, {"atom": "H194", "isotope": "H-1", "isotropic": 8.0, "principal_values": [3.6, 6.2, 14.1]}], "localised_orbitals": [{"eV": -0.85, "spin": "up", "filling": 1.0, "largest_shares": {"Ge95": 0.19, "Ge84": 0.06, "Ge85": 0.05, "H195": 0.05}}, {"eV": 0.28, "spin": "down", "filling": 0.0, "share_on_the_near_atoms": 0.66, "largest_shares": {"Ge95": 0.31, "Ge84": 0.09, "Ge85": 0.08, "H195": 0.08}}], "included_correction_for_periodic_images_eV": 0.1}, {"charge": "0", "net_spin_moment_mu_B": 0, "atoms": [{"atom": "H194", "bonds_angstrom": {"Ge95": 1.533}, "iao_charge": -0.06}, {"atom": "H195", "bonds_angstrom": {"O183": 0.979}}, {"atom": "Ge121", "bonds_angstrom": {"O185": 1.853, "O167": 2.038, "O186": 2.067}, "bond_angles_degrees": [71.7, 90.3, 93.3], "iao_charge": 0.87, "iao_charge_in_the_clean_stack": 1.65}, {"atom": "Ge95", "bonds_angstrom": {"H194": 1.533, "O170": 1.772, "Ge85": 2.423, "Ge84": 2.429}, "bond_angles_degrees": [105.0, 105.5, 105.9, 111.9, 113.2, 114.3], "iao_charge": 0.59, "iao_charge_in_the_clean_stack": 0.94}, {"atom": "O183", "bonds_angstrom": {"H195": 0.979, "Ge97": 1.796}, "bond_angles_degrees": [111.4], "iao_charge": -0.76, "iao_charge_in_the_clean_stack": -0.81}], "distances_across_the_defect_angstrom": {"Ge121–Ge95": 4.19}, "new_bonds_angstrom": {"Ge95–H194": 1.53, "Ge121–O186": 2.07, "Ge125–O167": 1.9, "O183–H195": 0.98}, "broken_bonds_angstrom": {"Ge121–O183": 2.38}, "largest_move_of_a_host_atom_angstrom": {"within 5 Å": 1.12, "beyond": 0.6}, "included_correction_for_periodic_images_eV": 0.0, "near_atoms_angstrom": {"H194": [-0.18, -1.22, -0.28], "H195": [0.27, 2.06, 0.45], "Ge121": [-0.3, 2.16], "O150": [1.87, 1.49, -0.05], "O183": [-0.58, 2.13, 0.92], "Ge95": [-0.85, -1.84, -1.51], "O185": [1.49, 0.48, 2.48], "Ge122": [2.69, 1.2, 1.49], "Ge97": [-1.88, 2.75, -0.15], "Ge84": [-2.22, -0.22, -2.7], "O164": [0.64, -3.12, 1.56], "Ge96": [2.61, 1.75, -1.67], "O170": [-2.0, -3.03, -0.88], "O167": [-1.43, 3.49], "Ge87": [0.78, 2.66, -3.02], "Ge119": [-0.65, -2.98, 2.75], "O186": [-0.79, 0.87, 4.02], "Ge85": [-3.08, -2.91], "Ge93": [-0.59, 4.1, -1.66], "O146": [3.27, 2.73, 2.11], "O134": [-2.66, 3.94, 0.88], "H98": [0.27, 4.91], "O139": [4.52, 2.85]}}], "hydrogen's_vibrations_in_r²SCAN": {"charge": "0", "stretches_with_only_that_bond's_atoms_moving_per_cm": [{"bond": "Ge95–H194", "length_angstrom": 1.532, "with_H": {"harmonic": 2070, "anharmonic_fundamental": 1986}, "with_D": {"harmonic": 1474, "anharmonic_fundamental": 1432}}, {"bond": "O183–H195", "length_angstrom": 0.982, "with_H": {"harmonic": 3381, "anharmonic_fundamental": 3082}, "with_D": {"harmonic": 2461, "anharmonic_fundamental": 2305}}], "harmonic_modes_of_its_H_with_all_other_atoms_held_per_cm": [572, 599, 672, 1153, 2058, 3279], "their_zero_point_energy_eV": {"H": 0.517, "D": 0.365}}, "higher_forms_with_the_passivant": {"charge +2": {"r²SCAN": [{"eV_higher": 0.35, "net_spin_moment_mu_B": 0, "new_bonds_angstrom": {"O183–H194": 1.0, "O185–H195": 0.99}}, {"eV_higher": 0.5, "net_spin_moment_mu_B": 0, "new_bonds_angstrom": {"Ge95–Ge121": 2.78, "O167–H194": 1.01, "O170–H195": 1.01}}, {"eV_higher": 0.53, "net_spin_moment_mu_B": 0, "new_bonds_angstrom": {"O167–H195": 0.98, "O185–H194": 0.98}}, {"eV_higher": 0.58, "net_spin_moment_mu_B": 0, "new_bonds_angstrom": {"O167–H194": 0.97, "O183–H195": 0.98}}, {"eV_higher": 0.98, "net_spin_moment_mu_B": 0, "new_bonds_angstrom": {"Ge95–Ge121": 2.72, "O164–H195": 1.01, "O170–H194": 1.01}}, {"eV_higher": 1.09, "net_spin_moment_mu_B": 0, "new_bonds_angstrom": {"Ge85–H195": 1.65, "Ge90–Ge95": 2.61, "Ge95–H195": 1.7, "Ge121–O186": 1.87, "O170–H194": 0.98}, "broken_bonds_angstrom": {"Ge85–Ge95": 3.3, "Ge90–O170": 4.11}}, {"eV_higher": 1.23, "net_spin_moment_mu_B": 0, "new_bonds_angstrom": {"Ge121–H195": 1.55, "O164–H194": 0.98}}]}, "charge +1": {"r²SCAN": [{"eV_higher": 0.7, "net_spin_moment_mu_B": 1, "new_bonds_angstrom": {"Ge121–H195": 1.55, "O164–H194": 1.0}}, {"eV_higher": 0.78, "net_spin_moment_mu_B": 1, "new_bonds_angstrom": {"Ge121–H195": 1.53, "O164–H194": 0.99}}]}, "charge 0": {"HSE06": [{"eV_higher": 0.16, "net_spin_moment_mu_B": 0, "new_bonds_angstrom": {"Ge95–H194": 1.53, "Ge121–O186": 1.87, "Ge121–H195": 1.52, "Ge125–O167": 1.85}}], "r²SCAN": [{"net_spin_moment_mu_B": 0, "new_bonds_angstrom": {"Ge95–H194": 1.53, "Ge121–O186": 1.88, "Ge121–H195": 1.52, "Ge125–O167": 1.87}}, {"eV_higher": 0.18, "net_spin_moment_mu_B": 0, "new_bonds_angstrom": {"Ge121–O186": 2.08, "Ge125–O167": 1.91, "O170–H194": 1.0, "O183–H195": 0.98}, "broken_bonds_angstrom": {"Ge121–O183": 2.32}}, {"eV_higher": 0.28, "net_spin_moment_mu_B": 0, "new_bonds_angstrom": {"Ge121–O186": 2.09, "Ge125–O167": 1.83, "O170–H194": 1.0, "O185–H195": 0.98}, "broken_bonds_angstrom": {"Ge121–O167": 2.42, "Ge121–O185": 2.32}}, {"eV_higher": 0.33, "net_spin_moment_mu_B": 0, "new_bonds_angstrom": {"Ge121–O186": 1.89, "Ge121–H195": 1.52, "Ge125–O167": 1.87, "O170–H194": 1.0}}, {"eV_higher": 0.5, "net_spin_moment_mu_B": 0, "new_bonds_angstrom": {"Ge121–H195": 1.51, "O170–H194": 1.0}}, {"eV_higher": 0.84, "net_spin_moment_mu_B": 0, "new_bonds_angstrom": {"Ge95–Ge121": 2.74, "H194–H195": 0.74}}, {"eV_higher": 0.96, "net_spin_moment_mu_B": 0, "new_bonds_angstrom": {"Ge121–O186": 2.08, "Ge125–O167": 1.91, "O164–H194": 1.01, "O183–H195": 0.98}}, {"eV_higher": 1.16, "net_spin_moment_mu_B": 0, "new_bonds_angstrom": {"Ge85–H194": 1.63, "Ge95–H194": 1.81, "Ge121–H195": 1.51}, "broken_bonds_angstrom": {"Ge85–Ge95": 3.23}}, {"eV_higher": 1.22, "net_spin_moment_mu_B": 0, "new_bonds_angstrom": {"Ge121–H195": 1.51, "O164–H194": 1.06}}]}}, "charges_tried_and_not_held_with_the_passivant": {"r²SCAN": {"+4": "a hole lay in the stack's own filled states, wholly or in part"}}, "run_times": ["r²SCAN relaxation in our DFT code, 51 runs (192 to 194 atoms): 118 to 1,390 s each on 16 vCPUs (AMD EPYC, AMD EPYC 9755, Intel Xeon, Intel Xeon 6975P-C).", "search of the defect's forms with the learned potential PET-MAD, 6 runs (192 to 194 atoms): 104 to 737 s each on 16 vCPUs (AMD EPYC, Intel Xeon).", "r²SCAN single point with a search for lower states in our DFT code, 9 runs (192 to 194 atoms): 145 to 402 s each on 16 vCPUs (AMD EPYC, AMD EPYC 9755).", "r²SCAN rough single points on the proposed forms in our DFT code, 19 runs (192 to 194 atoms): 28 to 278 s each on 16 vCPUs (AMD EPYC, AMD EPYC 9755, Intel Xeon, Intel Xeon 6975P-C).", "r²SCAN relaxation in our DFT code (192 atoms): 19 s on one H200.", "relaxations with a learned potential, and not DFT, 22 runs (192 to 194 atoms): 4 to 16 s each on one shared H100.", "HSE06 relaxation in our DFT code, 7 runs (192 to 194 atoms): 317 to 1,370 s each on 32 vCPUs (AMD EPYC, Intel Xeon).", "HSE06 single point with a search for lower states in our DFT code, 3 runs (192 to 193 atoms): 44 to 54 s each on one H200.", "HSE06 relaxation in our DFT code, 4 runs (192 atoms): 21 to 45 s each on one H200.", "HSE06 relaxation in our DFT code, 5 runs (192 to 194 atoms): 19 to 37 s each on one H100.", "HSE06 single point with a search for lower states in our DFT code, 8 runs (192 to 194 atoms): 42 to 50 s each on one H100.", "HSE06 single point with a search for lower states in our DFT code (192 atoms): 828 s on 32 vCPUs (AMD EPYC).", "r²SCAN relaxation in our DFT code, 43 runs (193 to 194 atoms): 12 to 31 s each on one H100.", "r²SCAN single point with a search for lower states in our DFT code, 3 runs (194 atoms): 12 to 15 s each on one H100.", "HISS single point with a search for lower states in our DFT code, 5 runs (192 to 193 atoms): 60 to 80 s each on one H200.", "HISS single point with a search for lower states in our DFT code (192 atoms): 892 s on 32 vCPUs (AMD EPYC).", "TASK single point with a search for lower states in our DFT code, 6 runs (192 to 193 atoms): 150 to 351 s each on 16 vCPUs (AMD EPYC).", "HISS single point with a search for lower states in our DFT code, 3 runs (194 atoms): 57 s each on one H100.", "TASK single point with a search for lower states in our DFT code, 3 runs (194 atoms): 13 to 17 s each on one H100.", "r²SCAN displacements of hydrogen in our DFT code (194 atoms): 1,829 s on 16 vCPUs (AMD EPYC 9755)."]}